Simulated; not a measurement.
{"formula": "MgCu2", "space_group": "Fd-3m", "property": "orbital make-up of the electronic states", "method": {"name": "r²SCAN, with Löwdin's projections of the states", "program": "our DFT code", "known_error": "In our tests on 61 crystals, our DFT code and VASP agreed within 0.05 eV on a centre and 1 point on a share nine times in ten, but another choice of orbitals often changes a share by 10 to 60% of itself, and typically moves a centre by 0.1 eV, or by 0.3 for an early metal's d and 0.7 for a metal's p."}, "notes": ["Our DFT code projects the states on free atoms' orbitals, made orthogonal by Löwdin's method, and our own script averages over energy, so counts and shares are approximate.", "A shell's centre is the mean energy of the middle 80% of its filled states, over all its element's atoms, and its marks are the means around their 10% and 90% points. Its count includes its share of the bonds, so a formally empty shell has one too.", "Energies are from the Fermi level, and states are counted down to −12 eV. A shell may have gaps between its marks, so its centre is a mean and needn't be a level. Weight in a distant band can pull a mark far out, and the centre too.", "Densities of states are of both spins, and are converged to about 5%, except beside narrow peaks and in dips. Those at the Fermi level are averaged over about 0.1 eV, so beside a steep edge they take in its tail."], "caution": "Some of these results are doubtful; see the notes after them.", "structure": {"origin_choice": 2, "cell": {"a": 6.957}, "sites": [["Mg", "8a", 0.125, 0.125, 0.125], ["Cu", "16d", 0.5, 0.5, 0.5]], "relaxed_in": "r²SCAN", "starting_structure": "a measured one from the Crystallography Open Database"}, "values": {"filled_shells": {"Cu 3d": {"electrons_per_atom": 9.8, "centre_eV": -3.18, "lower_mark_eV": -4.4, "upper_mark_eV": -2.1}}, "states_at_the_fermi_level_per_eV_per_atom": 0.39, "mean_states_per_eV_per_atom_in_ranges_from_the_fermi_level": {"−1.5 to 0 eV": 0.36, "−0.3 to 0 eV": 0.36, "0 to 0.3 eV": 0.44, "0 to 1.5 eV": 0.28}, "shares_at_the_fermi_level_percent": {"Cu 3d": 17, "the rest": 83}, "states_at_the_fermi_level_per_eV_per_atom_of_its_element": {"Cu 3d": 0.1}}, "ground_state": {"method": "r²SCAN", "program": "our DFT code", "energy_above_hull_meV_per_atom": 0, "magnetic_order": "none"}, "notes_on_the_results": {"notes": ["Within 1.5 eV of the Fermi level the density of states, per eV and atom and averaged over about 0.1 eV, is highest (0.44) at +0.20 eV. Within 1.5 eV of the Fermi level it is lowest (0.14) at +1.20 eV.", "The rest of the states lies in shells that aren't named, such as most elements' outer s, or in no orbital, as between the atoms. At the Fermi level it is so large that the named shells are a poor description. Most metals' empty p shells aren't projected on, so their neighbours' counts and shares take in part of that weight."]}, "run_times": {"this_property": ["Our DFT code, r²SCAN single point with density of states (6 atoms, 9×9×9 k-mesh, 16×16×16 k-mesh for the density of states): 8 s on 4 vCPUs (AMD EPYC)."]}}